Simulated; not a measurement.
{"film": "amorphous InGaZnO₄ of low density (5.53 g/cm³)", "defect": "an oxygen vacancy", "series": "Oxygen vacancies in amorphous InGaZnO₄ of low density (5.53 g/cm³), from site to site", "method": "Plane-wave PAW DFT in our DFT code, at the one k-point (¼, ¼, ¼) and at the film's own fixed lattice. r²SCAN found the structures, with the middle of a smooth cutoff at 330 eV in the searches and then at 540 eV. HSE06, DD-PBE0 and HISS are single points at those structures, at 510 eV. DD-PBE0 has 1/ε∞ = 0.292 of exact exchange, by the film's calculated ε∞, and HISS is a double range-separated hybrid. An even number of electrons was relaxed without spin, and then tested for a lower magnetic state in r²SCAN, but in the hybrids only at saddles with a narrow gap. \"HSE06, relaxed\" is no single point, but has each structure converged again in HSE06. At each charge DFT relaxed starting structures about the site, and for a full shell that stayed there a learned potential proposed more. The lowest form at the site was taken, which needn't be the lowest in the cell. Where hops were searched, it then settled, step by step, into any lower minimum that it reaches with its electrons kept, either over less than 0.2 eV or, if that minimum is no hop away, by a way no higher than its lowest hop. Values are for the settled form unless they say otherwise. A vacancy lies at that O site of the perfect film which is left over when all O are matched to those by the least movement, so it can move while trapped electrons stay on some of the same metals. An ionised one often settles at another site, and its main level then includes that move. Annealing, which wasn't done, would let an ionised one find lower sites and the glass close up further about it, and so raise its levels. A formation energy has the Fermi level at the conduction edge, counts O from ½O₂ and H from ½H₂ at rest, and has Kumagai and Oba's correction for a charge's images. A level (q/q′) is the Fermi level at which those charges tie. Levels are counted from the same method's conduction edge in the perfect cell, with its atoms at rest, so a negative one is in the gap and a positive one in the band. That edge is at Γ, from a 2×2×2 mesh. Electrons that spread over more than a quarter of the atoms are the band's, and give no value. Atoms' shares and charges, lengths and harmonic wavenumbers are r²SCAN's. A free energy adds the ideal gas and three modes for each atom that comes or goes, and no other change in the film's vibrations or edges. To see whether the glass itself had relaxed, each full shell's form was undone, with any missing O put back in the best of up to 25 holes. A form one hop away wasn't, and may include such a gain. It's the end of one of the lowest few hops, and others may end lower. In, Ga and Zn count as bonded to O within 2.65, 2.35 and 2.5 Å, and to H within 2.45, 2.2 and 2.25. A bond to O is broken or made if it passes that by 0.15 Å on both sides. Coordinates are in Å from the O, the vacant site, the H or the middle of two H.", "film's_making": "The film is modelled by 8 cubic, periodic and stoichiometric cells of 168 atoms, with no surface and no hydrogen of their own. A learned potential cooled each from a melt, at 10 K/ps from 1,900 to 700 K, in a swollen box that it then released, which left it less dense, with wider voids. r²SCAN relaxed the cells to zero pressure, though a cube keeps a shear stress of about 1 GPa, and aged them: it put a vacancy (neutral, and +2) or a proton at each O, or a hydride beside each metal atom, relaxed, undid that and relaxed again, and kept any form that was over 0.04 eV lower with no O–O or metal–metal bond. A wider search can still find lower ones. A sputtered or ALD film isn't made so, and its structure may differ.", "known_errors": "At 34 sites r²SCAN's search was repeated with twice the effort and another seed. Of their 60 forms, 49 kept their energy within 0.05 eV. Seven came out lower, by up to 0.4 eV (about 30% of r²SCAN's gap), and four higher, by up to 0.75. Forms in five compositions were relaxed again in cells eight times as large, in r²SCAN at the lower cutoff and with no new search. Some bare vacancies then gave their electrons to the band, and fell by 0.4 to 1.5 eV (30% of r²SCAN's gap or more), so the small cell can hold forms that a film wouldn't. They were all three neutral ones whose filled level lay within 0.3 eV of the conduction edge, three of 13 from there to 0.7, and seven of nine at +1 within 0.6, but none of 13 deeper forms. With electrons kept at the defect, 39 levels moved by 0.05 eV (root mean square; 4% of that gap), and 81 formation energies by 0.06, but 20 others, in which more than five atoms move over 0.5 Å, by 0.18 (15%). At the same structures, 16 r²SCAN levels differed in VASP by 0.04 eV, and 40 formation energies by 0.07 (root mean squares; 3 and 5% of the gap). From each method's conduction edge, 29 levels lay on average 0.57 eV higher in r²SCAN than in the RPA with G₀W₀'s edge, and 0.40 higher in HSE06 (19 and 14% of G₀W₀'s gap). DD-PBE0's and HISS's differed from the RPA's by 2 and 5% of it (root mean squares), though their gaps are 17% wider. Where the ionised vacancy barely stays at its site, how far it settles depends on the search. ", "lab_check": "We found no measured thermodynamic level or formation energy of this defect in an amorphous film, so those and their trends with composition are unchecked. In crystalline ZnO, each method makes the vacancy deep, with no stable +1 charge, as is observed. Its filled level's depth there was 32% (1.0 eV) less than its absorption peak's energy in HSE06, which misses our bar of 0.8 eV, and 9 to 11% less in DD-PBE0 and HISS. With no bar set, 53 neutral vacancies' filled levels in amorphous InGaZnO₄ were compared with the mean optical depths of states in two sorts of transistor, which were put down to vacancies only by comparison with DFT. On average HSE06's were 17 and 31% too shallow, DD-PBE0's 36 and 13% too deep, and HISS's within 15%. HSE06's gap of amorphous InGaZnO₄ is 21% under measured ones, and DD-PBE0's and HISS's are 8 to 9% over.", "cell": {"atoms": "In24 Ga24 Zn24 O96", "side_Å": 13.11, "film's_density_g/cm³": 5.53}, "site": "cell 1, site 158 (In2Ga), an O that was chosen at random, apart from its cell's others", "that_O_in_the_perfect_film": {"its_metals_(and_how_many_O_each_has)": "Ga at 1.82 Å (4 O), In at 2.08 Å (5 O), In at 2.20 Å (6 O)", "Bader_charge_e": -1.31, "electron's_potential_energy_over_the_mean_at_O_eV": 0.37, "atoms_within_3.5_Å_xyz": "O 0.00 0.00 0.00; Ga -0.92 -1.18 1.02; In 1.59 1.21 0.58; In 0.68 -0.46 -2.05; O 2.16 1.05 -1.48; O -1.23 0.27 -2.56; O 0.19 -2.67 1.00; O -2.52 -1.66 0.15; O 2.31 -1.71 -1.14; O -1.89 -0.45 2.43; Zn 2.16 -2.02 1.13; O 3.09 -0.27 0.92; O 1.35 1.40 2.64; In -3.04 -0.41 -1.57; O 0.06 -2.63 -2.24"}, "cell's_gap_eV": {"r²SCAN": 1.36, "HSE06": 2.53, "DD-PBE0": 3.64, "HISS": 3.42, "HSE06, relaxed": 2.61}, "calculated_static_permittivity_in_the_correction": 11.0, "charges": [{"charge": "+2", "starting_structures": "27, of which 4 went to another place or bonding", "film's_change": {"furthest_move": "Ga by 1.40 Å", "move_over_0.5_Å": "1 Ga, 2 Zn, 1 In and 2 O", "bonds_broken": "1 In–O, 1 Ga–O and 3 Zn–O", "bonds_made": "3 In–O, 2 Ga–O and 2 Zn–O"}, "atoms_within_3.5_Å_xyz": "In 0.84 -0.48 -2.27; O 0.35 -2.45 0.72; O 1.91 1.11 -1.39; O -1.12 0.29 -2.44; O -2.46 -1.60 0.22; Ga -0.63 -1.94 2.18; In 2.50 1.54 0.62; Zn 2.24 -2.05 0.71; O -1.69 -0.50 2.61; O 1.54 1.39 2.49; O 2.42 -1.74 -1.34; In -2.94 -0.44 -1.51; O 3.29 -0.40 0.74; O 0.09 -2.59 -2.34", "formation_energy_eV": {"r²SCAN": 3.13, "HSE06": 3.38, "DD-PBE0": 4.36, "HISS": 4.39, "HSE06, relaxed": 3.47}, "of_which_the_images'_correction_in_r²SCAN_eV": 0.38, "a_lower_form_one_hop_away": {"hop": "the vacancy moves", "barrier_in_r²SCAN_eV": 0.45, "formation_energy_eV": {"r²SCAN": 3.08, "HSE06": 3.14, "DD-PBE0": 4.1, "HISS": 3.99, "HSE06, relaxed": 3.18}}}, {"charge": "+1", "starting_structures": "4, of which 1 gave electrons to the conduction band", "trapped_electrons": {"of_the_highest_filled_level": "Ga with 3 O has 36% (and gains 0.52 e)"}, "film's_change": {"furthest_move": "In by 0.95 Å", "move_over_0.5_Å": "1 In and 1 Zn", "bonds_broken": "1 Zn–O", "bonds_made": "1 In–O and 1 Zn–O"}, "trapped_electrons'_Kohn–Sham_level_eV": {"r²SCAN": -0.47, "HSE06": -0.89, "DD-PBE0": -1.82, "HISS": -1.33, "HSE06, relaxed": -1.0}, "formation_energy_eV": {"r²SCAN": 4.23, "HSE06": 4.4, "DD-PBE0": 4.95, "HISS": 5.21, "HSE06, relaxed": 4.44}, "of_which_the_images'_correction_in_r²SCAN_eV": 0.12}, {"charge": "0", "starting_structures": "34, of which 7 gave electrons to the conduction band", "trapped_electrons": {"of_the_highest_filled_level": "Ga with 3 O has 19% (and gains 0.62 e), In with 4 O has 18% (and gains 0.56 e)", "closest_of_those_metals": "Ga–In at 2.73 Å, against 3.50 in the perfect film"}, "film's_change": {"furthest_move": "In by 0.63 Å", "move_over_0.5_Å": "1 In and 1 Zn", "bonds_broken": "1 Zn–O", "bonds_made": "1 Zn–O"}, "atoms_within_3.5_Å_xyz": "In 1.00 0.96 0.66; Ga -0.87 -0.99 1.01; In 0.73 -0.53 -2.29; O 1.95 1.01 -1.41; O -1.20 0.27 -2.34; O 0.16 -2.59 1.00; O -2.43 -1.61 0.14; O 2.24 -1.69 -1.15; O 2.87 -0.19 1.01; Zn 2.11 -2.00 1.24; O -1.98 -0.45 2.45; O 0.81 3.11 0.79; O 1.04 1.40 2.85; In -3.10 -0.45 -1.53", "trapped_electrons'_Kohn–Sham_level_eV": {"r²SCAN": -1.13, "HSE06": -1.8, "DD-PBE0": -2.79, "HISS": -2.37, "HSE06, relaxed": -1.84}, "formation_energy_eV": {"r²SCAN": 3.61, "HSE06": 3.32, "DD-PBE0": 3.39, "HISS": 3.66, "HSE06, relaxed": 3.3}, "a_lower_form_one_hop_away": {"hop": "the vacancy moves", "barrier_in_r²SCAN_eV": 1.21, "formation_energy_eV": {"r²SCAN": 3.28, "HSE06": 2.91, "DD-PBE0": 2.94, "HISS": 3.14, "HSE06, relaxed": 2.89}}}], "level_(+2/0)_from_the_conduction_edge_eV": {"r²SCAN": 0.24, "HSE06": -0.03, "DD-PBE0": -0.48, "HISS": -0.36, "HSE06, relaxed": -0.08}, "that_level_with_the_lower_forms_one_hop_away_eV": {"r²SCAN": 0.1, "HSE06": -0.12, "DD-PBE0": -0.58, "HISS": -0.43, "HSE06, relaxed": -0.14}, "stable_charge_at_the_conduction_edge,_before_any_hop": {"r²SCAN": "+2", "HSE06": "0", "DD-PBE0": "0", "HISS": "0", "HSE06, relaxed": "0"}, "those_methods_agree_on_it": false, "levels_with_every_charge_at_the_chosen_site_eV": {"(+2/+1)": {"r²SCAN": 1.1, "HSE06": 1.02, "DD-PBE0": 0.59, "HISS": 0.82, "HSE06, relaxed": 0.98}, "(+1/0)": {"r²SCAN": -0.63, "HSE06": -1.09, "DD-PBE0": -1.56, "HISS": -1.54, "HSE06, relaxed": -1.15}}, "correlation_energy_U_there,_the_second_electron's_level_less_the_first's_eV": {"r²SCAN": -1.73, "HSE06": -2.11, "DD-PBE0": -2.16, "HISS": -2.36, "HSE06, relaxed": -2.12}, "repeats": [{"method": "Exact exchange with RPA correlation in our DFT code, on r²SCAN's orbitals, with a screening cutoff of 200 eV and at the same k-point and structures. The program warns of so coarse a mesh, but in one InGaZnO₄ cell a 2×2×2 one moved a level and two barriers by under 0.01 eV (about 1% of a barrier). The gap and the edge are G₀W₀'s, on r²SCAN, with a 2×2×2 mesh and a screening cutoff of 100 eV, and the images' correction is r²SCAN's.", "cell's_gap_eV": 3.04, "level_(+2/0)_from_the_conduction_edge_eV": -0.38}], "notes": ["At charge +1, in r²SCAN, the highest filled level lies over the conduction edge or within 0.6 eV of it, so in a larger cell the band may take its electrons."], "note_on_the_runs": "A run of rough relaxations has up to four, with the time of all and the steps of the longest.", "run_times": ["rough r²SCAN relaxations of a search, in our DFT code, 28 runs (167 to 168 atoms): 42 to 812 s each on 8 vCPUs (AMD EPYC).", "relaxations with a learned potential, and not DFT, 2 runs (167 atoms): 5 to 6 s each on one shared H100.", "r²SCAN relaxation and single point, in our DFT code, 3 runs (167 atoms): 270 to 287 s each on 8 vCPUs (AMD EPYC).", "single points in HSE06, DD-PBE0, HISS, with the search for lower states, in our DFT code, 3 runs (167 to 168 atoms): 39 to 64 s each on one H200.", "HSE06 relaxation and single point, in our DFT code, 3 runs (167 to 168 atoms): 20 to 41 s each on one H200.", "rough r²SCAN relaxations of a search, in our DFT code, 2 runs (167 atoms): 388 to 900 s each on 4 vCPUs (AMD EPYC, Intel Xeon).", "single points in HSE06, DD-PBE0, HISS, with the search for lower states, in our DFT code (167 atoms): 99 s on one H100.", "HSE06 relaxation and single point, in our DFT code (167 atoms): 46 s on one H100.", "the molecule O₂ in each method, in our DFT code (2 atoms): 229 s on 8 vCPUs (AMD EPYC).", "r²SCAN force constants by finite differences, in our DFT code (168 atoms): 306 s on 8 vCPUs (AMD EPYC).", "single point with r²SCAN, then GW, in our DFT code (168 atoms): 42 s on one H200.", "single point with r²SCAN, then the RPA, in our DFT code, 2 runs (167 atoms): 98 to 103 s each on one H200.", "r²SCAN relaxation and single point, in our DFT code (168 atoms): 12 s on one H200.", "single points in r²SCAN, HSE06, DD-PBE0, HISS, with the search for lower states, in our DFT code (168 atoms): 120 s on one H200.", "single points in HSE06, with the search for lower states, in our DFT code (168 atoms): 39 s on one H200."]}